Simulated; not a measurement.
{"defect": "a dangling bond on Si, backed by three N", "passivant": "Sb in place of the Si", "place": "5.1 Å into the amorphous Si₃N₄ from interface 2, the N face, (000-1), of Al₀.₂₅Ga₀.₇₅N under Si₃N₄", "stack": "Si₃N₄ on the polar faces of Al₀.₂₅Ga₀.₇₅N", "series": ["one dangling bond's passivants (at H166, a dangling bond on Si, backed by three N) in a stack of Si₃N₄ on the polar faces of Al₀.₂₅Ga₀.₇₅N, by the passivant", "Sb in place of the Si on the dangling bonds in a stack of Si₃N₄ on the polar faces of Al₀.₂₅Ga₀.₇₅N", "Sb in place of the X (X is the site's own atom), at the dangling bond that H166 leaves in a stack of Si₃N₄ on the polar faces of Al₀.₂₅Ga₀.₇₅N, and in stacks of the same bonding, by the channel's share of Al"], "model": "The clean cell has 292 atoms and is 11.5 × 11.5 Å in the plane. It repeats 12 Å of Al₀.₂₅Ga₀.₇₅N and 11 Å of amorphous Si₃N₄, with no vacuum. In the plane the Al₀.₂₅Ga₀.₇₅N has r²SCAN's lattice constant of GaN (a = 3.184 Å). About a quarter of each plane's cations are Al, at random, but its band edges are an ordered alloy's. The film is one small network of about 3.0 g/cm³, which stands in for the glass. 10% of its atoms are H, which its band edges and permittivity leave out. Interface 1 has ten Ga–N and three Al–N bonds to the film. Interface 2 has seven N–Si bonds to the film, with three threefold N atoms left unbonded to it. Both faces' bonding was chosen by counting electrons, to fill every bond and to offset the crystal's polarisation. In r²SCAN the highest filled level, which lies mostly on N in the film, is 0.5 eV over the channel's valence edge. The cell has one twofold N atom, five fourfold N atoms and one fivefold Si atom. The cell has the bonds of a model of Si₃N₄ on the polar faces of GaN. That is one of 48 networks that were annealed by switching bonds under a model of springs, with 21 H atoms on chosen sorts of site. The learned potential PET-MAD relaxed the lowest, and r²SCAN chose among eight for a low energy, a clean gap, a small field in the channel and a usual density. The cell was aged until 47 anneals and pushes with PET-MAD proposed nothing that r²SCAN put 0.01 eV lower. r²SCAN then relaxed its atoms and its period. A real interface has many local structures, and this is only one.", "method": "Plane-wave PAW DFT in our DFT code, with waves that fade out about a cutoff of 510 eV and end at 561, the one k-point (¼, ¼, ¼) and 0.01 eV of Gaussian smearing. The meta-GGA r²SCAN and the screened hybrid HSE06 each relaxed all the atoms, at a fixed lattice. The learned potential PET-MAD, which knows no charge, relaxed 12 starts of the bare defect and 14 with the passivant, and proposed their forms. Rough neutral single points, and then the relaxed states' orbitals, suggested which charges could be stable with the Fermi level between about 0.5 and 5.2 eV on HSE06's scale below. No charge past ±4 was tried, nor past ±2 in a cell that differs from the clean one only by an O atom or an added H. r²SCAN relaxed the likeliest forms, and any that were built by rule, with the charge +1, 0 or −1 when bare and +4, +3, +2, +1, 0, −1 or −2 with the passivant. HSE06 relaxed the lowest of them, and further starts. Each charge's lowest state was then solved again with a free spin and a search for lower electronic states. A charge counts only if it stays at the defect, and its periodic images are removed by this study's own solution of Komsa and Pasquarello's model for layered dielectrics. The single points are only of the charges that HSE06 holds. So small a cell can't show a shallow level. A layer's band edges are calculated apart, in the same functional on a k-mesh, and lined up by the potential at its inner atoms. They are the bulk material's, and lack a thin layer's confinement, though a monolayer's are those of the lone sheet. A crystal's have r²SCAN's shift from spin–orbit coupling, which nothing else has, and a glass's lie in the tails of its bands. No energy has vibrations or temperature.", "known_errors": "Against 10 measured activation energies of H₂'s reaction with dangling bonds and of the H's loss, with zero-point terms, HSE06 was 0.35 eV off on average (16% of their size). That missed our marks, but beat predicting no change between like cases. The others' mean misses were: HISS 0.36 eV (17%), r²SCAN 0.39 eV (18%). At the Si and Ge of a channel, its barriers counted from H₂ in the gas were on average 0.33 eV too low (21%), and its energies to free an H atom 0.48 eV too high (18%). Some of the measured barriers count from H₂ dissolved in the oxide, which could move that first error by 0.1 eV (6%) either way. Those are all in Si, SiGe, SiC or SiO₂, and no other material's, passivant's or step's energy was checked. r²SCAN's anharmonic X–H stretches were on average 2.6% from 12 measured ones, some of them on free surfaces. That failed our check, as it did no better between like cases than predicting no change. Against 10 measured levels of dangling bonds at Si and SiC under SiO₂, HSE06 was 0.58 eV off on average (28% of the gap). That failed our check, as it did no better between like cases than predicting no change. On Si its +1/0 levels were on average 0.31 eV too low (28%), and its 0/−1 levels 0.13 eV too high (12%). On SiC those of a C adatom over a second-layer C, which may not be the measured centre, were 2.01 eV too high (62%). On the hollow site, which was tried afterwards, its +1/0 level was 0.43 eV too low (13%), and its 0/−1 level 0.92 eV too high (28%). Against 46 measured levels of main-group defects in bulk crystals, placed in the middle of such stacks' channels, HSE06 gave a value for 43, and was 0.13 eV off on average (7% of the gap). That missed our marks, but beat predicting no change between like cases. Against 24 measured levels of transition metals placed likewise, HSE06 was 0.18 eV off on average (13% of the gap). That passed our check. Against 9 measured levels in insulators, which are less surely assigned, HSE06 gave a value for 7, and was 0.54 eV off on average (8% of the insulator's calculated gap), mostly too low. That missed our marks, but beat predicting no change between like cases. Against 36 measured valence offsets at insulators, HSE06 was 0.73 eV off on average (36% of their size), mostly too low. That missed our marks, but beat predicting no change between like cases. HSE06's isotropic hyperfine couplings were a median of 22% from 9 measured ones. That missed our marks, but beat predicting no change between like cases. This stack's HSE06 barrier for holes from Al₀.₂₅Ga₀.₇₅N into amorphous Si₃N₄, at its (0001) face, is 0.83 eV (19% of the latter layer's calculated gap) under one laboratory's measurement. This stack's HSE06 barrier for electrons from Al₀.₂₅Ga₀.₇₅N into amorphous Si₃N₄, at its (0001) face, is 0.70 eV (94%) over one laboratory's measurement. At the nitride's K centre (a dangling bond on Si with three N behind it), HSE06 had the neutral's spin on that Si, as measured, at 6 of 6 sites, and the measured negative U at 2 of 6 sites (with no value at 1). The mean of its two levels was 1.22 eV too low (27% of the gap). This is no independent check. A 4×4 k-mesh moved r²SCAN's formation energies of seven defects by up to 0.03 eV (about 1%) in a stack on Si that is 12 Å wide, and a Si vacancy's by 0.18 eV (about 5%) in one of 11 Å. The search for forms had one round unless the method says two, and it can miss a lower one, above all in a glass. After one round, a harder search put some charge over 0.1 eV lower in r²SCAN in 18 of 70 random defects, by 0.55 eV on average (19% of those formation energies) and up to 1.3. After two, a third round did so in 8 of 50 others, by 0.47 eV on average (23% of those formation energies) and up to 1.0. A state with fewer than two unpaired electrons had our DFT code's light search for lower electronic states, and its standard one lowered none of 180 such states. In 139 defects, VASP's r²SCAN levels on the same structures differed by 0.02 eV on average (0.8% of the first layer's HSE06 gap). In 73 cases drawn at random, a wider search from another seed found a passivated form over 0.1 eV lower in r²SCAN for 21, by up to 3.44 eV (74% of its binding energy). In 69 cases, VASP's r²SCAN binding energy on the same structures differed by 0.03 eV on average (0.5%).", "notes": ["In HSE06 the valence band of amorphous Si₃N₄ reaches into the gap of Al₀.₂₅Ga₀.₇₅N, to 0.69 eV, so a level or a Fermi level under that lies in that band.", "Bare: A level within about 1 eV of an edge of amorphous Si₃N₄ may be that of a carrier which the glass traps by itself, beside the defect.", "With the passivant: In r²SCAN charge 0 lies 0.15 eV lower, by its relaxation alone, once the defect has moved to a site nearby, which isn't counted here.", "With the passivant: In HSE06's charge +2 the stack's own anions have bonded to each other (N273–N283), which takes two holes. A level that makes such a bond may be the stack's own, and the search reaches it beside only some defects.", "With the passivant: A level within about 1 eV of an edge of amorphous Si₃N₄ may be that of a carrier which the glass traps by itself, beside the defect."], "conventions": "Edges, levels and orbitals count from each functional's own valence edge of Al₀.₂₅Ga₀.₇₅N, where that layer comes nearest to the bare defect. A built-in field makes that edge vary with depth, which moves any energy that changes the charge. A binding energy is what it takes to remove the passivant, and a reaction energy is negative where passivation gives energy off. A solid element has its r²SCAN structure, a dense k-mesh, and no spin unless it's Cr, Mn, Fe, Co or Ni. An energy at an edge or at mid-gap has the Fermi level there in Al₀.₂₅Ga₀.₇₅N, and each defect in its lowest held charge. Atoms keep their numbers in the clean stack, added ones follow those, and z runs across the layers. Each near atom is at its periodic image nearest the defect, so a bond may cross the cell's edge. An IAO charge is an atom's charge in our DFT code's intrinsic atomic orbitals.", "band_edges_eV": {"HSE06": {"Al₀.₂₅Ga₀.₇₅N": {"valence": 0.0, "conduction": 3.72}, "amorphous Si₃N₄": {"valence": 0.69, "conduction": 5.14}}, "HISS": {"Al₀.₂₅Ga₀.₇₅N": {"valence": 0.0, "conduction": 4.6}, "amorphous Si₃N₄": {"valence": 0.63, "conduction": 5.91}}, "TASK": {"Al₀.₂₅Ga₀.₇₅N": {"valence": 0.0, "conduction": 3.68}, "amorphous Si₃N₄": {"valence": 0.79, "conduction": 5.3}}, "r²SCAN": {"Al₀.₂₅Ga₀.₇₅N": {"valence": 0.0, "conduction": 2.9}, "amorphous Si₃N₄": {"valence": 0.75, "conduction": 4.31}}, "G₀W₀ from HSE06, in the bulk crystal, on HSE06's scale, with no like correction to the defect's levels": {"known_error": "G₀W₀'s edges aren't shown to be better than the hybrids'. It has no vertex terms or vibrations, its gap of Si is 1.41 eV, or 26% over the 1.12 measured at room temperature, and a start from r²SCAN made seven crystals' gaps 6 to 15% narrower.", "Al₀.₂₅Ga₀.₇₅N": {"valence": -0.83, "conduction": 3.66}}}, "reaction_energy_at_mid-gap_eV": {"exchanging atoms with rhombohedral Sb and Si": {"HSE06": 1.56, "HISS": 1.68, "r²SCAN": 1.55}}, "effect on the gap of Al₀.₂₅Ga₀.₇₅N": {"bare, it has a deep level in the gap; with the passivant, it has a deep level in the gap, apart from carriers that the stack's own atoms trap beside it": ["HSE06", "HISS", "TASK", "r²SCAN"]}, "lowest_held_charges_as_the_Fermi_level_rises_through_that_gap": {"bare": {"HSE06": ["+1", "0", "−1"], "HISS": ["+1", "0", "−1"], "TASK": ["+1", "0", "−1"], "r²SCAN": ["+1", "0", "−1"]}, "passivated": {"HSE06": ["+2 (with carriers in a trap beside the site)", "0", "−1", "−2"], "HISS": ["+2 (with carriers in a trap beside the site)", "0", "−1", "−2"], "TASK": ["+2 (with carriers in a trap beside the site)", "+1 (with carriers in a trap beside the site)", "0", "−1", "−2"]}}, "charge_transition_levels_eV": {"bare": {"+1/0": {"HSE06": 1.84, "HISS": 2.2, "TASK": 1.45, "r²SCAN": 1.22}, "0/−1": {"HSE06": 3.17, "HISS": 3.76, "TASK": 3.02, "r²SCAN": 2.65}}, "passivated": {"+2/+1, which are never the lowest together in HSE06, with carriers in a trap beside the site": {"HSE06": 1.44, "HISS": 1.71, "TASK": 0.51}, "+1/0, which are never the lowest together in HSE06, with carriers in a trap beside the site": {"HSE06": 1.13, "HISS": 1.51, "TASK": 0.55, "r²SCAN": 0.78}, "0/−1": {"HSE06": 2.83, "HISS": 3.37, "TASK": 2.49, "r²SCAN": 2.13}, "−1/−2": {"HSE06": 3.58, "HISS": 4.13, "TASK": 3.33, "r²SCAN": 3.04}}}, "agreement_of_the_functionals": {"all_give_the_reaction_with_the_elements_one_sign": true}, "bare_at_mid-gap_in_HSE06": [{"charge": "0", "net_spin_moment_mu_B": 1, "atoms": [{"atom": "Si165", "bonds_angstrom": {"N287": 1.697, "N257": 1.716, "N252": 1.753}, "bond_angles_degrees": [98.0, 104.1, 116.1], "iao_charge": 1.09, "iao_charge_in_the_clean_stack": 1.24}], "largest_move_of_a_host_atom_angstrom": {"within 5 Å": 0.03, "beyond": 0.01}, "hirshfeld_spins": {"Si165": 0.57}, "hyperfine_couplings_MHz": [{"atom": "Si165", "isotope": "Si-29", "isotropic": -834.8, "principal_values": [-960.0, -772.9, -771.6]}, {"atom": "N252", "isotope": "N-14", "isotropic": 27.4, "principal_values": [23.9, 24.1, 34.4]}, {"atom": "N287", "isotope": "N-14", "isotropic": 18.1, "principal_values": [15.3, 15.7, 23.3]}, {"atom": "N257", "isotope": "N-14", "isotropic": 12.1, "principal_values": [8.6, 8.9, 18.7]}], "localised_orbitals": [{"eV": 1.22, "spin": "up", "filling": 1.0, "share_on_the_near_atoms": 0.83, "largest_shares": {"Si165": 0.46, "N257": 0.09, "N252": 0.08}}, {"eV": 3.98, "spin": "down", "filling": 0.0, "share_on_the_near_atoms": 0.84, "largest_shares": {"Si165": 0.48}}], "included_correction_for_periodic_images_eV": 0.0}], "passivated_in_HSE06": [{"charge": "+2", "net_spin_moment_mu_B": 0, "atoms": [{"atom": "Sb293", "bonds_angstrom": {"N257": 1.985, "N287": 2.014, "N252": 2.1}, "bond_angles_degrees": [82.6, 91.6, 97.6], "iao_charge": 1.24}, {"atom": "Si189", "bonds_angstrom": {"N235": 1.665, "N257": 1.686, "N248": 1.759}, "bond_angles_degrees": [102.4, 116.4, 120.2], "iao_charge": 1.46, "iao_charge_in_the_clean_stack": 1.46}, {"atom": "N273", "bonds_angstrom": {"N283": 1.521, "Si195": 1.782, "Si227": 1.849}, "bond_angles_degrees": [101.3, 106.7, 137.7], "iao_charge": -0.72, "iao_charge_in_the_clean_stack": -1.07}], "new_bonds_angstrom": {"N252–Sb293": 2.1, "N257–Sb293": 1.98, "N273–N283": 1.52, "N287–Sb293": 2.01}, "broken_bonds_angstrom": {"Si189–N273": 3.69}, "largest_move_of_a_host_atom_angstrom": {"within 5 Å": 1.14, "beyond": 0.26}, "included_correction_for_periodic_images_eV": 0.44}, {"charge": "+1", "net_spin_moment_mu_B": 1, "atoms": [{"atom": "Sb293", "bonds_angstrom": {"N257": 2.011, "N287": 2.033, "N252": 2.102}, "bond_angles_degrees": [81.9, 92.5, 96.6], "iao_charge": 1.25}, {"atom": "N273", "bonds_angstrom": {"Si195": 1.727, "Si227": 1.763}, "bond_angles_degrees": [137.6], "iao_charge": -0.85, "iao_charge_in_the_clean_stack": -1.07}, {"atom": "Si189", "bonds_angstrom": {"N235": 1.647, "N257": 1.664, "N248": 1.719}, "bond_angles_degrees": [107.9, 121.4, 123.1], "iao_charge": 1.48, "iao_charge_in_the_clean_stack": 1.46}], "new_bonds_angstrom": {"N252–Sb293": 2.1, "N257–Sb293": 2.01, "N287–Sb293": 2.03}, "broken_bonds_angstrom": {"Si189–N273": 3.13}, "largest_move_of_a_host_atom_angstrom": {"within 5 Å": 0.9, "beyond": 0.22}, "hirshfeld_spins": {"N273": 0.57, "N283": 0.2}, "hyperfine_couplings_MHz": [{"atom": "N273", "isotope": "N-14", "isotropic": 30.0, "principal_values": [-2.5, -1.3, 93.7]}, {"atom": "N283", "isotope": "N-14", "isotropic": 36.2, "principal_values": [23.3, 23.6, 61.7]}, {"atom": "Sb293", "isotope": "Sb-121", "isotropic": 35.5, "principal_values": [31.4, 34.7, 40.5]}, {"atom": "Si227", "isotope": "Si-29", "isotropic": 25.9, "principal_values": [24.3, 26.6, 26.9]}], "localised_orbitals": [{"eV": 2.01, "spin": "down", "filling": 0.0, "share_on_the_near_atoms": 0.54, "largest_shares": {"N273": 0.5, "N283": 0.19}}], "included_correction_for_periodic_images_eV": 0.09}, {"charge": "0", "net_spin_moment_mu_B": 0, "atoms": [{"atom": "Sb293", "bonds_angstrom": {"N287": 1.99, "N257": 2.014, "N252": 2.129}, "bond_angles_degrees": [84.4, 87.7, 96.7], "iao_charge": 1.25}], "new_bonds_angstrom": {"N252–Sb293": 2.13, "N257–Sb293": 2.01, "N287–Sb293": 1.99}, "largest_move_of_a_host_atom_angstrom": {"within 5 Å": 0.17, "beyond": 0.04}, "included_correction_for_periodic_images_eV": 0.0, "near_atoms_angstrom": {"Sb293": [0.0, 0.0, 0.0], "N287": [1.89, 0.49, -0.39], "N257": [0.82, -1.58, 0.95], "N252": [-0.13, 0.97, 1.89], "H170": [1.65, -0.74, -2.09], "Si212": [-1.07, 2.25, 1.36], "Si189": [-0.4, -1.91, 2.08], "N247": [-0.48, 2.87, -0.24], "N273": [-2.12, -1.0, 1.76], "Si233": [2.97, 0.58, 0.95], "Si225": [2.29, 1.68, -1.53], "Si210": [2.53, -2.04, 0.64], "N262": [0.92, 1.95, -2.55], "Si202": [-0.51, 2.7, -1.97], "N260": [2.31, 1.85, 1.88], "N169": [1.69, -1.57, -2.67], "Si230": [1.11, 1.46, 3.04]}}, {"charge": "−1", "net_spin_moment_mu_B": 1, "atoms": [{"atom": "Sb293", "bonds_angstrom": {"N287": 2.055, "N257": 2.058}, "bond_angles_degrees": [78.7], "iao_charge": 0.87}, {"atom": "Si189", "bonds_angstrom": {"N252": 1.721, "N257": 1.733, "N248": 1.774, "N273": 1.778}, "bond_angles_degrees": [104.1, 104.6, 106.0, 110.2, 114.6, 116.3], "iao_charge": 1.41, "iao_charge_in_the_clean_stack": 1.46}, {"atom": "N235", "bonds_angstrom": {"Si223": 1.687, "Si195": 1.693}, "bond_angles_degrees": [105.0], "iao_charge": -1.18, "iao_charge_in_the_clean_stack": -1.12}], "new_bonds_angstrom": {"Si189–N252": 1.72, "N257–Sb293": 2.06, "N287–Sb293": 2.06}, "broken_bonds_angstrom": {"Si189–N235": 3.08}, "largest_move_of_a_host_atom_angstrom": {"within 5 Å": 1.15, "beyond": 0.78}, "hirshfeld_spins": {"Sb293": 0.56}, "hyperfine_couplings_MHz": [{"atom": "Sb293", "isotope": "Sb-121", "isotropic": -154.6, "principal_values": [-657.8, -628.1, 822.0]}, {"atom": "Si189", "isotope": "Si-29", "isotropic": -24.4, "principal_values": [-25.9, -24.1, -23.2]}, {"atom": "N169", "isotope": "N-14", "isotropic": 21.2, "principal_values": [19.5, 19.6, 24.5]}, {"atom": "Si212", "isotope": "Si-29", "isotropic": 5.9, "principal_values": [1.8, 7.8, 8.0]}], "localised_orbitals": [{"eV": 2.46, "spin": "up", "filling": 1.0, "share_on_the_near_atoms": 0.84, "largest_shares": {"Sb293": 0.45}}, {"eV": 4.19, "spin": "down", "filling": 0.0, "share_on_the_near_atoms": 0.83, "largest_shares": {"Sb293": 0.45}}, {"eV": 5.72, "spin": "up", "filling": 0.0, "share_on_the_near_atoms": 0.6, "largest_shares": {"Sb293": 0.31, "N257": 0.06, "N287": 0.05}}], "included_correction_for_periodic_images_eV": 0.1}, {"charge": "−2", "net_spin_moment_mu_B": 0, "atoms": [{"atom": "Sb293", "bonds_angstrom": {"N287": 2.104, "N257": 2.107, "Si212": 2.865}, "bond_angles_degrees": [76.1, 87.5, 93.6], "iao_charge": 0.61}, {"atom": "Si189", "bonds_angstrom": {"N252": 1.715, "N257": 1.719, "N248": 1.783, "N273": 1.797}, "bond_angles_degrees": [104.0, 104.0, 105.6, 113.1, 114.4, 114.6], "iao_charge": 1.4, "iao_charge_in_the_clean_stack": 1.46}, {"atom": "N235", "bonds_angstrom": {"Si223": 1.687, "Si195": 1.693}, "bond_angles_degrees": [105.1], "iao_charge": -1.18, "iao_charge_in_the_clean_stack": -1.12}], "new_bonds_angstrom": {"Si189–N252": 1.71, "Si212–Sb293": 2.87, "N257–Sb293": 2.11, "N287–Sb293": 2.1}, "broken_bonds_angstrom": {"Si189–N235": 3.13}, "largest_move_of_a_host_atom_angstrom": {"within 5 Å": 1.21, "beyond": 0.8}, "localised_orbitals": [{"eV": 3.02, "spin": "both", "filling": 1.0, "share_on_the_near_atoms": 0.82, "largest_shares": {"Sb293": 0.35, "Si212": 0.13, "N252": 0.07}}, {"eV": 6.21, "spin": "both", "filling": 0.0, "share_on_the_near_atoms": 0.48, "largest_shares": {"Sb293": 0.24, "N257": 0.04}}], "included_correction_for_periodic_images_eV": 0.45}], "higher_forms_with_the_passivant": {"charge +1": {"HSE06": [{"eV_higher": 0.16, "net_spin_moment_mu_B": 1, "new_bonds_angstrom": {"N252–Sb293": 2.24, "N257–Sb293": 2.0, "N287–Sb293": 1.98}}], "r²SCAN": [{"eV_higher": 0.16, "net_spin_moment_mu_B": 1, "new_bonds_angstrom": {"N252–Sb293": 2.24, "N257–Sb293": 2.01, "N287–Sb293": 1.99}}]}, "charge 0": {"HSE06": [{"eV_higher": 0.11, "net_spin_moment_mu_B": 0, "new_bonds_angstrom": {"N252–Sb293": 2.1, "N257–Sb293": 2.02, "N287–Sb293": 2.05}, "broken_bonds_angstrom": {"Si189–N273": 2.71}}], "r²SCAN": [{"eV_higher": 0.05, "net_spin_moment_mu_B": 0, "new_bonds_angstrom": {"N252–Sb293": 2.11, "N257–Sb293": 2.03, "N287–Sb293": 2.07}, "broken_bonds_angstrom": {"Si189–N273": 2.82}}]}}, "charges_tried_and_not_held_with_the_passivant": {"HSE06": {"−3": "an electron lay in the stack's own empty states, wholly or in part"}, "r²SCAN": {"+4": "a hole lay in the stack's own filled states, wholly or in part", "+3": "a hole lay in the stack's own filled states, wholly or in part"}}, "run_times": ["r²SCAN relaxation in our DFT code, 5 runs (291 to 292 atoms): 58 to 180 s each on 16 vCPUs (AMD EPYC).", "search of the defect's forms with the learned potential PET-MAD, 2 runs (291 atoms): 306 to 424 s each on 16 vCPUs (AMD EPYC).", "r²SCAN single point with a search for lower states in our DFT code, 4 runs (291 to 292 atoms): 119 to 241 s each on 16 vCPUs (AMD EPYC).", "r²SCAN rough single points on the proposed forms in our DFT code, 3 runs (291 atoms): 45 to 151 s each on 16 vCPUs (AMD EPYC, AMD EPYC 9755).", "HSE06 relaxation in our DFT code (292 atoms): 342 s on 16 vCPUs (AMD EPYC).", "HSE06 single point with a search for lower states in our DFT code, 4 runs (291 to 292 atoms): 37 to 47 s each on one H200.", "HSE06 relaxation in our DFT code, 3 runs (291 atoms): 20 to 26 s each on one H200.", "HISS single point with a search for lower states in our DFT code, 4 runs (291 to 292 atoms): 54 to 76 s each on one H200.", "TASK single point with a search for lower states in our DFT code, 4 runs (291 to 292 atoms): 134 to 199 s each on 16 vCPUs (AMD EPYC).", "r²SCAN relaxation in our DFT code, 17 runs (291 to 292 atoms): 12 to 38 s each on one H100.", "r²SCAN single point with a search for lower states in our DFT code, 4 runs (291 atoms): 12 to 18 s each on one H100.", "HSE06 relaxation in our DFT code, 9 runs (291 atoms): 17 to 38 s each on one H100.", "HSE06 single point with a search for lower states in our DFT code, 5 runs (291 atoms): 38 to 47 s each on one H100.", "HISS single point with a search for lower states in our DFT code, 5 runs (291 atoms): 52 to 69 s each on one H100.", "TASK single point with a search for lower states in our DFT code, 5 runs (291 atoms): 13 to 19 s each on one H100."]}